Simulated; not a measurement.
{"formula": "Ga(SH)S", "space_group": "Pna2_1", "property": "electric field gradients and quadrupole couplings", "method": {"name": "r²SCAN", "program": "dft", "known_error": "In our tests on 74 crystals, 83 quadrupole couplings of various elements lay typically 10% from the measured ones, and within 25% four times in five, though small ones can be far off."}, "notes": ["The gradients are for atoms at rest. Vzz is the tensor's principal value of largest size. A coupling is the size of eQVzz/h, for the isotope's tabulated quadrupole moment Q (Stone, IAEA, INDC(NDS)-0833, 2021). A site's number counts its element's sites in the structure's order.", "Our tests had no ²H.", "The remaining notes are on the crystal's structure and ground state.", "The gap in r²SCAN is typically 20 to 30% too narrow, by our tests."], "values": {"sites": {"Ga": {"Vzz_1e21_V_per_m2": -6.58, "asymmetry": 0.72, "Vzz_axis": "at 32° to its shortest bond (to S)", "isotope": "69Ga", "quadrupole_coupling_size_MHz": 27.2, "highest_NQR_line_MHz": 14.7}, "H": {"Vzz_1e21_V_per_m2": 1.9, "asymmetry": 0.04, "isotope": "2H", "quadrupole_coupling_size_MHz": 0.131, "highest_NQR_line_MHz": 0.1}, "S1": {"Vzz_1e21_V_per_m2": -13.2, "asymmetry": 0.65, "isotope": "33S", "quadrupole_coupling_size_MHz": 22.1, "highest_NQR_line_MHz": 11.8}, "S2": {"Vzz_1e21_V_per_m2": -11.3, "asymmetry": 0.78, "isotope": "33S", "quadrupole_coupling_size_MHz": 18.9, "highest_NQR_line_MHz": 10.4}}}, "structure": {"cell": {"a": 6.506, "b": 8.02, "c": 5.993}, "sites": [["Ga", "4a", 0.0589, 0.1124, 0], ["H", "4a", 0.1279, 0.6818, 0.165], ["S", "4a", 0.072, 0.1236, 0.3709], ["S", "4a", 0.0941, 0.6371, 0.3802]], "relaxed_in": "r²SCAN", "starting_structure": "a calculated one from the Alexandria database"}, "ground_state": {"method": "r²SCAN", "program": "dft", "energy_above_hull_meV_per_atom": 8, "magnetic_order": "none"}, "notes_on_the_results": {"notes": ["By Löwdin's projections, Ga's p orbital along the axis of Vzz holds 0.57 electrons, and the two across it 0.54 each on average. These counts move charge from anions to cations, so they compare only between sites with like neighbours, and to about 0.03 electron. In our tests an imbalance of under 0.2 electron followed the gradient poorly."]}, "run_times": {"this_property": ["r²SCAN single point with electric field gradients (16 atoms, 144 k-points): 22 s on 4 vCPUs (Intel Xeon).", "r²SCAN single point (16 atoms, 144 k-points): 24 s on 4 vCPUs (Intel Xeon).", "Together these used 3.1 vCPU-minutes."]}}